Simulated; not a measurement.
{"formula": "Lu3Ti4O12", "space_group": "Pnma", "property": "relaxed structure and formation energy", "method": {"name": "r²SCAN+U (U = 1.4 eV on Ti)", "program": "dft", "known_error": "On oxides and halides with a U in our tests, it missed measured formation enthalpies by 0.03 eV per atom and volumes by 1% on average. Its competing phases and elements may have used any of our builds. Put on one zero, their energies agreed within 0.13 meV per atom in nine of ten, but about one magnetic run in fifty ended in another state."}, "notes": ["A learned potential took the relaxation's first steps, and DFT finished it. No distortion of lower symmetry was looked for, except any that an order of spins or orbitals brings, so the crystal may be unstable against one.", "The hull is built from a list of measured and predicted phases of these elements, in the same method. Most of those were relaxed by a learned potential and then loosely by DFT, which in a few left the potential's cell as it was.", "The energies of the metals with a U, and of O₂, F₂ and Cl₂, each have a shift that is fitted to measured formation enthalpies.", "A label such as Lu1 counts that element's sites, in the structure's order.", "The formation energy is relative to hcp Lu (ferromagnetic in r²SCAN, unlike the real metal; the moments lower that metal by about 25 meV per Lu atom), Ti's fitted energy and O₂'s fitted energy.", "Our list of phases has no other structure of this formula, so none was compared.", "In our tests on six oxides and oxyhalides of Ti or V with one d electron, the gap in r²SCAN with a U was 0.1 to 0.7 eV too narrow in three, but about 0.8 too wide in the three whose measured gaps are only 0.1 to 0.2 eV.", "r²SCAN+U can choose the wrong magnetic order, or give one to a crystal that really has none.", "A U can give moments to a compound with one d electron that really has none, as it does the metal SrVO₃, and VO₂, whose ions really pair."], "caution": "Some of these results are doubtful; see the notes after them.", "values": {"formation_energy_eV_per_atom": -3.583, "energy_above_hull_meV_per_atom": 0, "band_gap_eV": 0.95, "gap_is_direct": false, "least_direct_gap_eV": 0.97, "density_g_per_cm3": 7.11, "volume_Å3_per_atom": 11.16, "magnetic_order": "antiferromagnetic", "kind_of_order_is_decided_in_this_method": false, "net_moment_μB_per_formula_unit": 0.0, "dimensions_of_bonding": 3, "is_polar": false, "nearest_neighbours_Å": {"Ti–O": 1.82, "Lu–O": 2.17}, "neighbours": {"Lu1 and Lu3": "8 O at 2.20 to 2.62 Å [more O from 3.14 Å]", "Lu2": "8 O at 2.17 to 2.44 Å [1 more O at 3.17 Å]", "Ti1": "6 O at 1.90 to 2.13 Å [TiO₆ octahedron, uneven bonds, angles 82 to 100°]", "Ti2": "6 O (5 at 1.82 to 2.02 and 1 at 2.31 Å) [TiO₆ octahedron, uneven bonds, angles 79 to 105°]", "O1, O2 and O7": "2 Ti at 1.91 to 2.05 Å and 2 Lu at 2.17 to 2.44 Å", "O3 and O4": "2 Ti at 1.90 Å (134 to 147° apart) and 1 Lu at 2.22 to 2.26 Å", "O5": "2 Ti at 1.94 and 1.99 Å (88° apart) and 2 Lu at 2.29 and 2.46 Å", "O6": "2 Ti at 1.82 and 2.13 Å (138° apart) and 2 Lu at 2.38 and 2.43 Å", "O8": "2 Ti at 1.99 and 2.31 Å and 3 Lu (1 at 2.26, 1 at 2.35 and 1 at 2.62 Å)"}, "shortest_distances_of_other_pairs_Å": {"Ti–Ti": 2.73, "Lu–Ti": 3.1, "Lu–Lu": 3.61}, "lowest_mixture_of_other_formulas": [{"formula": "Lu2Ti2O7", "space_group": "P2_1", "share_of_atoms": 0.868, "formation_energy_eV_per_atom": -3.639, "structure_is_by_analogy": true}, {"formula": "Ti2O3", "space_group": "Immm", "share_of_atoms": 0.132, "formation_energy_eV_per_atom": -3.146, "structure_is_from": "OQMD"}], "energy_above_that_mixture_meV_per_atom": -9}, "structure": {"cell": {"a": 22.03, "b": 7.398, "c": 5.205}, "sites": [["Lu", "4c", 0.0268, 0.25, 0.0469], ["Lu", "4c", 0.1694, 0.25, 0.5884], ["Lu", "4c", 0.2904, 0.25, 0.0558], ["Ti", "8d", 0.0605, 0.5141, 0.5534], ["Ti", "8d", 0.1764, 0.5029, 0.0659], ["O", "4c", 0.0726, 0.25, 0.4444], ["O", "4c", 0.1957, 0.25, 0.1873], ["O", "4c", 0.3192, 0.25, 0.4652], ["O", "4c", 0.4444, 0.25, 0.1939], ["O", "8d", 0.0129, 0.5489, 0.2433], ["O", "8d", 0.1111, 0.0737, 0.8803], ["O", "8d", 0.1458, 0.5449, 0.404], ["O", "8d", 0.2342, 0.0572, 0.7854]], "relaxed_in": "r²SCAN+U (U = 1.4 eV on Ti)", "before_relaxation": {"source": "a guess, made by putting other elements into another crystal's structure, and relaxing or resizing it with learned potentials", "space_group": "Pnma", "cell": {"a": 21.99, "b": 7.426, "c": 5.169}, "sites": [["Lu", "4c", 0.0274, 0.25, 0.0468], ["Lu", "4c", 0.1697, 0.25, 0.5816], ["Lu", "4c", 0.2914, 0.25, 0.0476], ["Ti", "8d", 0.0638, 0.5148, 0.5547], ["Ti", "8d", 0.1792, 0.5032, 0.0598], ["O", "4c", 0.0727, 0.25, 0.4389], ["O", "4c", 0.1969, 0.25, 0.1786], ["O", "4c", 0.3184, 0.25, 0.4599], ["O", "4c", 0.4429, 0.25, 0.1914], ["O", "8d", 0.0118, 0.5449, 0.2541], ["O", "8d", 0.1105, 0.0731, 0.8726], ["O", "8d", 0.1446, 0.5441, 0.3993], ["O", "8d", 0.2356, 0.0574, 0.772]]}}, "notes_on_the_results": {"notes": ["The lowest orders that were compared lie within 1 meV per magnetic atom of each other, so in this method the crystal would order only below about 10 K, if at all, unless other pairs of spins couple more strongly.", "Through its 8 O, Lu1 shares edges with 3 Lu and 6 Ti, and corners with 1 Lu and 4 Ti. Through its 8 O, Lu2 shares faces with 2 Ti, edges with 4 Lu and 4 Ti, and corners with 2 Lu and 2 Ti. Through its 8 O, Lu3 shares faces with 2 Ti, edges with 3 Lu and 4 Ti, and corners with 5 Lu and 2 Ti. Through its 6 O, Ti1 shares a face with 1 Lu, edges with 3 Lu and 1 Ti, and corners with 2 Lu and 4 Ti (Ti–O–Ti 131 to 144°). Through its 6 O, Ti2 shares a face with 1 Lu, edges with 4 Lu, and corners with 2 Lu and 6 Ti (Ti–O–Ti 131 to 150°).", "The relaxed crystal is itself among the listed phases, one built by analogy with a form of Nd₃Ti₄O₁₂.", "The magnetic order is undecided, since the lowest states are too close to rank with confidence.", "The gap depends on the order: in r²SCAN+U and on the same k-points, another state, with a net moment of 0.5 μB per formula unit, has a gap that is 0.07 eV narrower.", "Occupations of the d shells' natural orbitals, out of 1 for each spin, with U = 1.4 eV on Ti: Ti1, majority 0.56, 0.28, 0.25, 0.15, 0.13 and minority 0.26, 0.24, 0.14, 0.12, 0.11; Ti2, majority 0.29, 0.28, 0.19, 0.17, 0.16 and minority 0.29, 0.28, 0.18, 0.17, 0.16.", "The band gap is indirect, from a point near k = (0, 0.5, 0.37) to Γ. The least direct gap lies at Γ. Here k is in the reciprocal axes of the conventional cell."]}, "run_times": {"relaxation_and_ground_state": ["The learned potential PET-MAD, first guess at the structure, which DFT may not use (76 atoms): 18 s on 4 vCPUs (AMD EPYC).", "r²SCAN+U single point, 14 runs: from 11 s (76 atoms, 16 k-points, light settings) to 1.9 min (76 atoms, 64 k-points, spin-polarised) on 16 vCPUs, summing to 12 min.", "r²SCAN+U search for the lowest filling of the orbitals (76 atoms, 6 k-points, spin-polarised, light settings): 16 min on 16 vCPUs (Intel Xeon).", "r²SCAN+U relaxation (76 atoms, 48 k-points, spin-polarised, 12 steps): 3.4 min on 16 vCPUs (AMD EPYC).", "r²SCAN+U single point, 22 runs (spin-polarised, light settings): from 1.9 min (76 atoms, 16 k-points) to 9.6 min (152 atoms, 8 k-points) on 16 vCPUs, summing to 93 min.", "r²SCAN+U single point with band energies, 2 runs (76 atoms, 48 k-points, spin-polarised): 2.0 min (bands at 42 k-points) and 2.6 min (bands at 63 k-points) on 16 vCPUs (AMD EPYC).", "Together these used 34 vCPU-hours."]}}